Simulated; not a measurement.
{"material": "amorphous Si₉₀N₁₀ at 2.432 g/cm³", "family": "covalent amorphous films", "design": {"base": "Si", "second": "N", "second_percent": 10, "third": null, "third_percent": 0, "fourth": null, "fourth_percent": 0, "packing": 101}, "nominal_atomic_percent": {"N": 10.0, "Si": 90.0}, "method": "One cell of this glass, which learned potentials quenched from the melt and DFT then relaxed. One cell's values scatter about the glass's. Springs hindered gas molecules from forming while it was hot, and where there is Si they also hinder any O from bonding to C or H. The density is an input. So fast a quench leaves far more dangling bonds than a real film has, and the composition may really crystallise or unmix. VASP then calculated the cells in r²SCAN+rVV10 at one k-point, without spin. A learned potential proposes how the ions follow a strain or a field, and directions in which it slides are pinned. That can leave one cell's modulus a fifth too high. The moduli are Voigt's averages, an upper bound. Neighbours are counted within 0.4 Å of the sum of their covalent radii but not across four-membered rings, and their means are over the atoms other than hydrogen. The mean bond length averages each kind of bond's median, and leaves out bonds to hydrogen. The formation energy is from the elements' crystals and molecules, with no correction. The electrons' responses are plain r²SCAN's. The spectrum is of independent electrons on a finer mesh, with the empty bands raised by HSE06's shift. The index is at 633 nm, from ε∞ in a finite field, with that spectrum's dispersion.", "check_against_measurements": {"summary": "Against measurements on deposited films, at their measured densities, this method's mean error, and its root-mean-square error in a change, were: Young's modulus 15% high and 31% (9 cases, and 4 with no value); index 31% high and 76% (10 cases, and 7 with no value); dielectric constant κ 4% low and 23% (13 cases, and 1 with no value). Over amorphous materials of all sorts, they were 1% high and 2% for 50 bond lengths, and 1% high and 13% for 53 coordination numbers. The index did no better than predicting no change. No formation energy or thermal conductivity was compared.", "properties": {"Young's modulus": {"bar": "missed, with an error in a change of 31%, against a bar of 22% and 143% for predicting no change", "least_change_taken_as_resolved": "37%"}, "dielectric constant κ": {"bar": "missed, with an error in a change of 23%, against a bar of 15% and 40% for predicting no change", "least_change_taken_as_resolved": "27%"}, "mean bond length": {"bar": "missed, with an error in a change of 2.7% among films, against a bar of 2% and 22% for predicting no change", "least_change_taken_as_resolved": "4%"}, "mean coordination number": {"bar": "missed, with an error in a change of 13% (15% among films), against a bar of 10% and 69% for predicting no change", "least_change_taken_as_resolved": "17%"}}, "failed": {"refractive index": "an error in a change of 76%, against a bar of 3.5% and 18% for predicting no change"}}, "atoms_in_the_cell": {"N": 10, "Si": 90}, "density_g_per_cm3": 2.432, "youngs_modulus_gpa": 139.71, "mean_coordination": 3.9, "mean_bond_length_angstrom": 2.263, "formation_energy_ev_per_atom": 0.069, "pressure_gpa": 0.553, "bulk_modulus_gpa": 91.112, "shear_modulus_gpa": 56.134, "failures": [], "structure_from_the_learned_potential": {"cubic_cell_side_angstrom": 12.213, "positions_angstrom": {"N": [[11.0, 11.024, 1.119], [4.886, 3.516, 3.011], [1.652, 11.799, 6.099], [10.594, 0.655, 3.196], [9.672, 11.663, 8.663], [0.505, 1.556, 4.562], [2.143, 3.99, 2.34], [0.892, 11.284, 3.173], [10.437, 3.329, 3.679], [11.396, 11.185, 5.272]], "Si": [[4.663, 7.921, 6.21], [9.18, 7.111, 11.135], [2.53, 5.603, 11.106], [3.313, 1.278, 1.14], [0.729, 3.149, 1.643], [0.829, 5.063, 5.171], [3.327, 0.084, 5.847], [1.882, 3.451, 10.257], [11.297, 6.241, 4.048], [3.715, 3.484, 1.756], [9.449, 5.801, 5.39], [8.726, 0.636, 7.745], [3.219, 7.439, 9.792], [2.409, 11.649, 2.395], [5.601, 12.204, 2.595], [12.126, 10.163, 2.192], [7.755, 2.356, 8.956], [4.449, 5.008, 0.134], [8.079, 4.872, 8.348], [7.794, 11.436, 2.402], [9.316, 3.451, 5.053], [6.094, 2.26, 2.976], [5.72, 4.966, 7.929], [3.477, 2.371, 8.834], [6.369, 9.611, 9.806], [7.952, 9.23, 6.065], [2.56, 10.532, 0.378], [5.906, 11.821, 10.694], [5.041, 8.207, 11.058], [9.913, 0.077, 1.736], [5.595, 3.161, 9.375], [10.273, 3.652, 11.222], [10.984, 8.513, 3.431], [3.969, 11.091, 3.971], [2.407, 5.288, 3.524], [5.302, 3.677, 6.046], [5.292, 9.414, 0.859], [8.366, 9.331, 10.977], [11.897, 3.534, 9.396], [11.844, 5.747, 8.557], [6.313, 3.902, 11.481], [9.39, 11.4, 10.36], [1.093, 2.753, 5.747], [9.906, 8.764, 7.185], [7.933, 4.878, 2.465], [8.308, 4.977, 10.627], [7.91, 0.903, 10.838], [11.428, 7.085, 10.473], [4.274, 0.215, 9.172], [7.09, 2.475, 5.09], [5.123, 11.645, 7.155], [7.645, 9.574, 1.055], [5.713, 6.897, 4.344], [4.652, 4.804, 4.159], [3.802, 6.433, 7.775], [11.881, 9.306, 10.078], [0.662, 6.568, 0.011], [1.285, 8.678, 6.541], [10.227, 4.736, 2.639], [12.104, 1.998, 7.613], [9.242, 1.846, 0.277], [10.997, 10.566, 8.271], [7.915, 7.382, 4.6], [1.442, 6.317, 7.045], [11.344, 11.031, 11.6], [7.418, 2.987, 1.18], [3.356, 2.384, 6.443], [1.575, 1.936, 12.005], [1.192, 11.972, 11.276], [9.82, 6.369, 7.573], [8.096, 11.114, 4.698], [10.113, 0.035, 4.782], [1.388, 8.602, 1.153], [8.789, 8.175, 2.585], [11.404, 9.437, 5.542], [2.238, 11.356, 9.302], [6.024, 9.477, 7.405], [11.526, 4.73, 0.711], [10.164, 1.769, 6.4], [7.025, 0.368, 6.153], [4.795, 7.869, 2.451], [11.587, 2.086, 3.323], [1.745, 9.118, 8.945], [3.026, 8.971, 4.918], [2.55, 7.627, 2.968], [0.75, 11.97, 7.633], [5.846, 6.809, 0.592], [8.207, 6.573, 0.979], [0.605, 12.007, 4.73], [4.693, 11.714, 0.44]]}}, "structure_relaxed_by_dft": {"cubic_cell_side_angstrom": 12.213, "positions_angstrom": {"N": [[11.014, 11.037, 1.101], [4.902, 3.524, 3.037], [1.654, 11.774, 6.076], [10.588, 0.639, 3.191], [9.695, 11.686, 8.665], [0.513, 1.537, 4.541], [2.15, 3.963, 2.348], [0.88, 11.268, 3.153], [10.459, 3.309, 3.678], [11.384, 11.168, 5.27]], "Si": [[4.668, 7.935, 6.217], [9.182, 7.109, 11.166], [2.549, 5.599, 11.099], [3.336, 1.286, 1.174], [0.742, 3.124, 1.626], [0.821, 5.054, 5.165], [3.324, 0.091, 5.829], [1.887, 3.456, 10.236], [11.303, 6.241, 4.011], [3.74, 3.486, 1.768], [9.462, 5.818, 5.378], [8.73, 0.618, 7.721], [3.222, 7.449, 9.802], [2.412, 11.634, 2.396], [5.598, 0.012, 2.62], [12.113, 10.145, 2.174], [7.71, 2.37, 8.851], [4.462, 5.015, 0.154], [8.039, 4.877, 8.408], [7.794, 11.449, 2.372], [9.333, 3.461, 5.051], [6.121, 2.271, 3.01], [5.675, 4.951, 7.956], [3.456, 2.374, 8.804], [6.373, 9.637, 9.823], [7.957, 9.262, 6.093], [2.567, 10.531, 0.375], [5.925, 11.868, 10.68], [5.02, 8.247, 11.086], [9.918, 0.081, 1.718], [5.571, 3.146, 9.421], [10.28, 3.651, 11.216], [10.966, 8.514, 3.416], [3.981, 11.069, 3.969], [2.409, 5.272, 3.533], [5.296, 3.676, 6.064], [5.249, 9.429, 0.895], [8.38, 9.337, 10.983], [11.883, 3.512, 9.384], [11.847, 5.733, 8.559], [6.326, 3.889, 11.522], [9.376, 11.434, 10.367], [1.078, 2.739, 5.736], [9.907, 8.752, 7.212], [7.936, 4.86, 2.51], [8.298, 4.996, 10.677], [7.908, 0.961, 10.786], [11.425, 7.08, 10.467], [4.274, 0.234, 9.17], [7.112, 2.488, 5.122], [5.092, 11.645, 7.152], [7.611, 9.613, 1.036], [5.731, 6.908, 4.386], [4.66, 4.826, 4.186], [3.803, 6.438, 7.779], [11.865, 9.304, 10.047], [0.673, 6.553, 0.002], [1.262, 8.672, 6.54], [10.252, 4.719, 2.618], [12.097, 1.973, 7.606], [9.251, 1.839, 0.262], [11.012, 10.585, 8.237], [7.924, 7.406, 4.628], [1.437, 6.305, 7.049], [11.341, 11.025, 11.576], [7.453, 2.975, 1.216], [3.346, 2.389, 6.416], [1.617, 1.927, 11.988], [1.193, 11.98, 11.271], [9.819, 6.344, 7.569], [8.072, 11.12, 4.69], [10.099, 0.028, 4.78], [1.402, 8.587, 1.148], [8.75, 8.205, 2.598], [11.38, 9.411, 5.532], [2.244, 11.358, 9.296], [6.013, 9.496, 7.425], [11.549, 4.713, 0.702], [10.162, 1.76, 6.376], [7.004, 0.363, 6.154], [4.812, 7.866, 2.476], [11.592, 2.062, 3.306], [1.743, 9.118, 8.947], [3.009, 8.965, 4.933], [2.561, 7.604, 2.965], [0.761, 11.953, 7.616], [5.877, 6.824, 0.587], [8.225, 6.558, 1.029], [0.6, 11.987, 4.716], [4.695, 11.735, 0.415]]}}, "run_times": ["melt and quenches on learned NEPs in LAMMPS, and an anneal on PET-MAD-S 1.6, 6 runs (100 atoms): 3,062 to 4,344 s each on 4 vCPUs (AMD EPYC, Intel Xeon).", "r²SCAN+rVV10 relaxation in VASP, 6 runs (100 atoms): 310 to 674 s each on 16 vCPUs (AMD EPYC, Intel Xeon).", "r²SCAN response to a field in VASP, 3 runs (100 atoms): 1,344 to 2,925 s each on 16 vCPUs (AMD EPYC, Intel Xeon).", "r²SCAN+rVV10 force constants in VASP, 3 runs (100 atoms): 483 to 882 s each on 16 vCPUs (AMD EPYC, Intel Xeon).", "r²SCAN+rVV10 elastic constants in VASP, 6 runs (100 atoms): 831 to 1,602 s each on 16 vCPUs (AMD EPYC).", "HSE06 levels in VASP, 4 runs (100 atoms): 83 to 125 s each on 16 vCPUs (AMD EPYC, Intel Xeon).", "r²SCAN optical spectrum in VASP, 4 runs (100 atoms): 365 to 845 s each on 16 vCPUs (AMD EPYC, Intel Xeon).", "r²SCAN response to a field in VASP, with no result: 114 s on 16 vCPUs (AMD EPYC)."]}